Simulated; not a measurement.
{"formula": "Sc3AgC", "space_group": "Imma", "property": "Bader charges", "method": {"name": "r²SCAN, with Bader's analysis of the density", "program": "our DFT code", "known_error": "In our tests on over 100 crystals, our DFT code's and VASP's mean charges of an element differed by 0.01 e in the median, and by about 0.3 e at most, in perchlorates, where our DFT code's match a calculation with all the electrons."}, "notes": ["A Bader charge is not an oxidation state: in a salt it's usually smaller, and in an alloy it also counts how the atoms share the space.", "Our own script averages the atoms' charges, and gives any maximum of the density on a bond between two like atoms of a non-metal or metalloid to those atoms.", "Electrons between the atoms, as in an electride, count as an atom's unless the density has a maximum there."], "values": {"mean_charges_e": {"Sc": 1.57, "Ag": -2.31, "C": -2.38}, "mean_basin_volumes_Å3": {"Sc": 12.0, "Ag": 36.7, "C": 18.6}}, "structure": {"cell": {"a": 6.441, "b": 8.884, "c": 6.371}, "sites": [["Sc", "4e", 0, 0.25, 0.0696], ["Sc", "8g", 0.25, 0.536, 0.25], ["Ag", "4e", 0, 0.25, 0.5063], ["C", "4a", 0, 0, 0]], "relaxed_in": "r²SCAN", "starting_structure": "a calculated one from the Open Quantum Materials Database"}, "ground_state": {"method": "r²SCAN", "program": "our DFT code", "energy_above_hull_meV_per_atom": 0, "magnetic_order": "none"}, "run_times": {"this_property": ["Our DFT code, r²SCAN single point with Bader charges (10 atoms, 8×8×8 k-mesh): 24 s on 4 vCPUs (AMD EPYC)."]}}